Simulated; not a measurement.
{"formula": "NiGe2", "space_group": "Cmce", "property": "relaxed structure and formation energy", "method": {"name": "r²SCAN", "program": "dft", "known_error": "On alloys and other crystals with few anions or none in our tests, it missed measured formation enthalpies by 0.05 eV per atom and volumes by 1.5% on average."}, "notes": ["A learned potential took the relaxation's first steps, and DFT finished it. No distortion of lower symmetry was looked for, except any that an order of spins or orbitals brings, so the crystal may be unstable against one.", "The hull is built from a list of measured and predicted phases of these elements, in the same method. Most of those were relaxed by a learned potential and then loosely by DFT, which in a few left the potential's cell as it was.", "In our tests the cohesive energies of 22 transition metals missed by 0.4 eV per atom on average, and a compound carries its elements' errors in proportion.", "The states at the Fermi level are averaged over about 0.1 eV.", "A label such as Ge1 counts that element's sites, in the structure's order.", "The formation energy is relative to ferromagnetic fcc Ni and diamond Ge.", "A real form can lie above another if it is made at high pressure or temperature. DFT can also misrank two forms, as r²SCAN puts rutile above anatase, and hcp Co above bcc."], "values": {"formation_energy_eV_per_atom": -0.087, "energy_above_hull_meV_per_atom": 89, "cohesive_energy_eV_per_atom": 4.22, "band_gap_eV": 0.0, "states_at_fermi_level_per_eV_per_atom": 0.37, "unenhanced_sommerfeld_coefficient_mJ_per_K2_per_mol_of_atoms": 0.86, "density_g_per_cm3": 7.62, "volume_Å3_per_atom": 14.81, "magnetic_order": "none", "dimensions_of_bonding": 3, "is_polar": false, "nearest_neighbours_Å": {"Ni–Ge": 2.47}, "neighbours": {"Ni": "8 Ge (2 at 2.47, 2 at 2.50 and 4 at 2.51 Å) and 1 Ni at 2.49 Å", "Ge1": "4 Ni (2 at 2.47 and 2 at 2.51 Å) and 6 Ge (2 at 2.80 and 4 at 2.87 Å)", "Ge2": "4 Ni (2 at 2.50 and 2 at 2.51 Å) and 3 Ge (1 at 2.53 and 2 at 2.80 Å)"}, "lowest_mixture_of_other_formulas": [{"formula": "NiGe", "space_group": "Pnma", "share_of_atoms": 0.667, "formation_energy_eV_per_atom": -0.263, "structure_is_from": "the Materials Project"}, {"formula": "Ge", "share_of_atoms": 0.333}], "energy_above_that_mixture_meV_per_atom": 89}, "structure": {"cell": {"a": 10.785, "b": 5.743, "c": 5.737}, "sites": [["Ni", "8d", 0.1156, 0, 0], ["Ge", "8e", 0.25, 0.2443, 0.25], ["Ge", "8f", 0, 0.1546, 0.3434]], "relaxed_in": "r²SCAN", "before_relaxation": {"source": "a calculated one from the Materials Project", "space_group": "Cmce", "cell": {"a": 10.837, "b": 5.726, "c": 5.741}, "sites": [["Ni", "8d", 0.1153, 0, 0], ["Ge", "8e", 0.25, 0.2449, 0.25], ["Ge", "8f", 0, 0.1549, 0.3427]]}}, "notes_on_the_results": {"notes": ["Another structure of this formula, one built by analogy with a form of NiSi₂, in space group Fm-3m, lies 26 meV per atom below the crystal. That structure has a formation energy of −0.113 eV per atom and 15.3 Å³ per atom, and is listed with 3 atoms in its primitive cell. On its own mesh of k-points, that structure's gap is zero in r²SCAN.", "The relaxed crystal is itself among the listed phases, one from the Materials Project, and the Materials Project or the COD lists a sample in its space group.", "No lower state came from starting with parallel spins."]}, "run_times": {"relaxation_and_ground_state": ["r²SCAN single point, 4 runs (12 atoms): from 16 s to 2.3 min (both of those: 200 k-points, spin-polarised, light settings) on 4 vCPUs, summing to 3.5 min.", "r²SCAN single point (12 atoms, 560 k-points): 12 s on 16 vCPUs (AMD EPYC).", "r²SCAN relaxation (12 atoms, 200 k-points, 5 steps): 36 s on 16 vCPUs (Intel Xeon).", "r²SCAN single point with band energies (12 atoms, 256 k-points, bands at 207 k-points): 25 s on 16 vCPUs (AMD EPYC).", "Together these used 34 vCPU-minutes."]}}